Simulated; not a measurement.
{"formula": "Cu2MgSiSeS3", "space_group": "Cm", "property": "point defect", "of": {"defect": "Cu vacancy"}, "method": {"name": "HSE06 supercell at one k-point, with the atoms held where r²SCAN left them after a search in PBEsol, and corrected for its size", "program": "VASP 6.6.1, with our DFT code for the band gap and the permittivities, and pydefect 0.10.1 for the correction"}, "notes": ["Charges from +1 to −1 were calculated, in a supercell of 48 atoms whose images lie 10.1 Å apart. There, at one mean-value k-point, away from Γ, VASP relaxed six defect structures with PBEsol, and then, with r²SCAN, the best at each charge that the defect held. A relaxation stops, often at its first step in the second functional, once it is predicted to gain under 4 meV more in the first or 8 meV in the second, and that gain is counted. One that runs out of steps may have up to 50 meV left. The size correction (after Kumagai and Oba) uses a static permittivity of 8.4 to 8.6 by axis.", "The remaining notes are on the crystal's structure and ground state.", "r²SCAN puts Cu's and Ag's filled d levels too high, so such a compound's gap is typically 0.6 to 1.1 eV too narrow, and can close."], "caution": "Some of these results are doubtful; see the notes after them.", "structure": {"cell": {"a": 7.73, "b": 7.718, "c": 6.441, "beta": 126.28}, "sites": [["Cu", "4b", 0, 0.236, 0], ["Mg", "2a", 0.4921, 0, 0.4727], ["Si", "2a", 0.9837, 0, 0.4826], ["Se", "2a", 0.3494, 0, 0.746], ["S", "2a", 0.8867, 0, 0.7336], ["S", "4b", 0.3639, 0.2769, 0.234]], "relaxed_in": "r²SCAN", "starting_structure": "a calculated one from the Open Quantum Materials Database"}, "values": {"host_band_gap_eV": 2.69, "stable_charges": [0, -1], "transition_levels": [{"charges": "0/-1", "above_valence_band_eV": 0.17, "below_conduction_band_eV": 2.52, "kind": "shallow acceptor"}]}, "ground_state": {"method": "r²SCAN", "program": "our DFT code", "energy_above_hull_meV_per_atom": 15, "magnetic_order": "none"}, "notes_on_the_results": {"notes": ["VASP then ran HSE06 on two of the defect's structures and on the perfect cell, with the atoms held. Those are the states that were stable in r²SCAN or might become so, and the hybrid hasn't tested any other charge. The valence-band top is the perfect cell's highest level, moved by r²SCAN's step from its k-point to the true top, and the gap of 2.7 eV is HSE06's by our DFT code.", "As the Fermi level rises through the gap, the defect's charge goes from 0 to −1. (0/−1) is shallow: no deeper state of its hole was found, and a hydrogen-like model with a calculated band mass of 0.9 free-electron masses binds it by roughly 0.17 eV. No positive state was found to be stable in the gap.", "Counting from the valence-band top, the study from r²SCAN's energies, in the same gap, has (0/−1) shallow, about 0.17 eV from the valence-band top by a hydrogen-like model.", "At a charge of −1, its 3 nearest S (at first 2.29 Å away) move about 0.05 Å inwards, and its nearest Se (at first 2.44 Å away) moves about 0.15 Å inwards.", "In HSE06 some of the charge is in a band at a charge of 0, so that state is left out.", "These further numbers aren't settled. A state at a charge of 0 isn't counted, since some of the charge is in a band. If it is counted, then by HSE06's own states, at 0 and −1, (0/−1) lies 0.20 eV above the valence-band top. The energy of so spread a hole depends on the cell. At its one k-point, the perfect crystal's highest filled level lies 0.13 eV below the valence-band top, and the hole gains up to 0.14 eV by exchange with itself.", "A shallow level's depth isn't the hybrid's own, since the model takes its mass and permittivity from the study in r²SCAN. HSE06 often makes so wide a gap too narrow, by a few tenths of an eV or, in the widest, by over 2 eV, so levels may lie further from one edge or both than is given, and one just inside the true gap may be missed."], "on_the_method": {"known_error": "This sort of defect wasn't checked systematically, but donors' levels deeper than 0.1 eV were 0.3 eV from measured ones on average, and anion vacancies' 0.5 eV."}}, "run_times": {"this_property": ["Our DFT code, r²SCAN single point (8 atoms, 60 k-points): 10 s on 4 vCPUs (AMD EPYC).", "Our DFT code, HSE06 single point with band energies (8 atoms, 60 k-points, bands at 3 k-points): 53 s on 16 vCPUs (AMD EPYC).", "Our DFT code, r²SCAN single point with band energies (8 atoms, 128 k-points, bands at 4 k-points): 16 s on 4 vCPUs (AMD EPYC).", "Our DFT code, r²SCAN DFPT Γ-point phonons, permittivity and Born charges with their ground state (8 atoms, 100 k-points, further k-points of its own for the field's response): 38 s on 16 vCPUs (AMD EPYC).", "pydefect, finite-size charge corrections, 6 runs: 2 s each on 4 vCPUs (AMD EPYC), summing to 12 s.", "Its runs, timed or not, include those on the perfect crystal, and the semilocal search for the defect's structures."]}}